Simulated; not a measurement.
{"formula": "CaBiSe2F", "space_group": "P4/nmm", "property": "refractive index and optical absorption", "method": {"name": "r²SCAN with spin–orbit coupling, by independent particles, with the shift that would give HSE06's gap without the coupling, and without excitons, local fields or phonons", "program": "dft", "known_error": "In our tests it missed 15 measured gaps of compounds of Tl, Pb or Bi by 0.4 eV on average, mostly too low, and eight refractive indices were 4% too high."}, "notes": ["Each transition is smeared by 0.1 eV, which limits how well an onset is placed.", "Local fields would lower the index and the absorption most for light polarised perpendicular to its layers. In our tests on four layered semiconductors, that index less the one within the layers was 0.2 to 0.6 too high, so a large birefringence may be half the real one, and a small one many times too small or of the wrong sign.", "The remaining notes are on the crystal's structure and ground state.", "The ground state's two gaps alone don't show whether spin–orbit coupling has inverted the bands.", "Without spin–orbit coupling, the gap in r²SCAN+rVV10 of a compound of Pb, Bi or Po can be far wider than the real one, as it is in PbTe and Bi₂Te₃.", "With spin–orbit coupling a gap in r²SCAN+rVV10 is usually too narrow, unless the bands are inverted, so it needn't be nearer the real one than the gap without."], "values": {"refractive_index_at_long_wavelengths": 4.46, "electronic_permittivity": 21.2, "refractive_index_at_589_nm": 2.66, "refractive_index_at_589_nm_by_polarisation": {"across c": 2.41, "along c": 3.17}, "birefringence_at_long_wavelengths": 2.424, "birefringence_at_589_nm": 0.754, "abbe_number": null, "onset_of_direct_absorption_at_1_per_μm_eV": 0.46, "onset_above_band_gap_eV": 0.01, "onset_of_direct_absorption_at_10_per_μm_eV": 1.15, "direct_absorption_at_589_nm_per_μm": 59, "efficiency_of_an_ideal_solar_cell_0.5_μm_thick_by_direct_absorption_percent": 12.4}, "structure": {"origin_choice": 2, "cell": {"a": 4.04, "c": 14.39}, "sites": [["Ca", "2c", 0.25, 0.25, 0.0877], ["Bi", "2c", 0.25, 0.25, 0.64], ["Se", "2c", 0.25, 0.25, 0.398], ["Se", "2c", 0.25, 0.25, 0.8228], ["F", "2a", 0.75, 0.25, 0]], "relaxed_in": "r²SCAN+rVV10", "starting_structure": "a calculated one from the Alexandria database"}, "ground_state": {"method": "r²SCAN+rVV10", "program": "dft", "energy_above_hull_meV_per_atom": 48, "magnetic_order": "none"}, "notes_on_the_results": {"notes": ["Every transition is moved up by 0.13 eV, which without the coupling would make the least direct gap 1.00 eV, as in HSE06. The coupling narrows r²SCAN's least direct gap by 0.54 eV, to 0.33 eV, which the shift makes 0.46 eV. It narrows r²SCAN's band gap by 0.53 eV, and the same change turns the 0.99 eV in HSE06 into 0.45 eV.", "Some polarisation reaches 1 per μm at 0.46 eV, and at 1.28 eV all of them do, a spread of 0.82 eV. By axis, it is first reached at 0.46 eV across c and 1.28 eV along c.", "Up to 7 eV, the mean ε₂, smoothed by 0.1 eV, has peaks of 11 at 0.6 eV, 25 at 1.7 eV and 7.4 at 4.5 eV.", "Light of 589 nm lies above the direct gap, so the index there is the real part of a complex one, which we haven't tested and which can change fast with the wavelength. The mean index doesn't rise from 656 nm to 486, where it is 3.68 and 2.10, so it has no Abbe number.", "The mean indices, the absorption, its onsets and the efficiency are from n and k averaged over the three principal polarisations, whose permittivities are the eigenvalues of the complex tensor. The electronic permittivity is the mean of those eigenvalues in the static limit, and so needn't be the mean index squared. At 589 nm the three polarisations have indices of 2.41, 2.41 and 3.17, and coefficients 4πk/λ of 84, 84 and 8.3 per μm. Where the polarisations differ much, a real film or powder can be far from their mean, depending on its grains' size and orientation. Strong transitions at lower photon energies push at least one polarisation's ε₁ near or below zero there. Local fields and those transitions' lifetimes would move and weaken that resonance, so the values at this wavelength are only rough.", "Sunlight (AM1.5G) offers 66.8 mA/cm² above the band gap of 0.45 eV, of which a film 500 nm thick on a mirror, with no reflection at its front, absorbs 66.7. With only the radiative loss of a perfect absorber with that gap, a film's efficiency would be 12.4%.", "Without the coupling, by the same functional and shift, absorption would reach 1 per μm at 1.00 eV, which is 0.01 eV above its band gap of 0.99 eV; the spread between polarisations would be 0.78 eV; at 589 nm the absorption would be 68 per μm and the index 4.10; a film's efficiency would be 30.3%."]}, "run_times": {"this_property": ["r²SCAN single point, 2 runs (10 atoms): 8 s (36 k-points) and 13 s (243 k-points) on 4 vCPUs (AMD EPYC).", "r²SCAN single point with band energies, 6 runs (10 atoms, 128 k-points): from 13 s (bands at 16 k-points) to 28 s (bands at 80 k-points) on 4 vCPUs (AMD EPYC), summing to 1.9 min.", "HSE06 single point with band energies (10 atoms, 98 k-points, bands at 6 k-points): 36 s on 16 vCPUs (AMD EPYC).", "r²SCAN+SOC single point with band energies (10 atoms, 64 k-points, with a search for the band edges over many further k-points): 16 s on 16 vCPUs (AMD EPYC).", "r²SCAN+SOC ground state and band symmetries (10 atoms, 72 k-points): 44 s on 16 vCPUs (AMD EPYC).", "r²SCAN+SOC single point with independent-particle optics (10 atoms, 200 k-points, 5,400-point k-mesh for the optics, 108 empty bands): 23 min on 32 vCPUs (AMD EPYC).", "r²SCAN single point with independent-particle optics (10 atoms, 200 k-points, 5,400-point k-mesh for the optics, 54 empty bands): 2.4 min on 16 vCPUs (AMD EPYC).", "r²SCAN single point with independent-particle optics (10 atoms, 144 k-points, 54 empty bands, k·p interpolation between the k-points): 3.3 min on 4 vCPUs (AMD EPYC).", "Together these used 14 vCPU-hours."]}}